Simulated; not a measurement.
{"formula": "TiRu3O8", "space_group": "Immm", "property": "Raman spectrum", "method": {"name": "harmonic modes at Γ, from force constants by displacements in r²SCAN", "program": "The DFT code, with our own scripts for the modes and their symmetries", "known_error": "In our tests on 8 metals, half of 23 measured Raman lines were met within 2.1%, but three were 13 to 15% off."}, "notes": ["Only a few kinds of bond are examined in naming a mode's motion, so it may also stretch others.", "The lines' areas aren't calculated.", "Scattering by magnons is left out.", "The k-points can move a metal's low modes far: in our tests a denser mesh raised one by half in one metal, and made a large imaginary one real in another.", "The remaining notes are on the crystal's structure and ground state.", "Without a U, r²SCAN can turn an insulating oxide or halide with moments into a metal.", "r²SCAN can give a metal moments that are too large, or that the real one lacks, and can choose the wrong order."], "caution": "Some of these results are doubtful; see the notes after them.", "values": {"lines_allowed_by_symmetry": 15, "strongest_line_cm-1": null, "strongest_line_percent_of_area": null, "strongest_line_efficiency_1e-9_per_cm_per_sr": null, "total_efficiency_1e-9_per_cm_per_sr": null, "lines": [{"frequency_cm-1": 137, "symmetry": "B3g", "kinetic_energy_and_motion": "O 100%"}, {"frequency_cm-1": 183, "symmetry": "B1g", "kinetic_energy_and_motion": "Ru 70%, O 30%"}, {"frequency_cm-1": 245, "symmetry": "B2g", "kinetic_energy_and_motion": "Ru 94%"}, {"frequency_cm-1": 294, "symmetry": "B1g", "kinetic_energy_and_motion": "O 71%, Ru 29%"}, {"frequency_cm-1": 318, "symmetry": "Ag", "kinetic_energy_and_motion": "Ru 87%"}, {"frequency_cm-1": 354, "symmetry": "B3g", "kinetic_energy_and_motion": "O 100%"}, {"frequency_cm-1": 407, "symmetry": "B3g", "kinetic_energy_and_motion": "O 100%"}, {"frequency_cm-1": 489, "symmetry": "B2g", "kinetic_energy_and_motion": "O 100%"}, {"frequency_cm-1": 501, "symmetry": "B1g", "kinetic_energy_and_motion": "O 100%; stretches Ru–O"}, {"frequency_cm-1": 511, "symmetry": "Ag", "kinetic_energy_and_motion": "O 89%; stretches Ru–O and Ti–O"}, {"frequency_cm-1": 524, "symmetry": "B1g", "kinetic_energy_and_motion": "O 99%; stretches Ru–O"}, {"frequency_cm-1": 596, "symmetry": "B2g", "kinetic_energy_and_motion": "O 95%; stretches Ru–O"}, {"frequency_cm-1": 602, "symmetry": "Ag", "kinetic_energy_and_motion": "O 100%; stretches Ru–O"}, {"frequency_cm-1": 709, "symmetry": "Ag", "kinetic_energy_and_motion": "O 98%; stretches Ru–O"}, {"frequency_cm-1": 736, "symmetry": "Ag", "kinetic_energy_and_motion": "O 100%; stretches Ru–O and Ti–O"}], "optical_modes_by_where_symmetry_allows_them": {"Raman": "5Ag + 4B1g + 3B2g + 3B3g", "infrared": "6B1u + 5B2u + 6B3u", "neither Raman nor infrared": "Au"}}, "structure": {"cell": {"a": 5.901, "b": 6.562, "c": 6.548}, "sites": [["Ti", "2a", 0, 0, 0], ["Ru", "2b", 0, 0.5, 0.5], ["Ru", "4f", 0.2579, 0.5, 0], ["O", "4g", 0, 0.3082, 0], ["O", "4h", 0, 0.2101, 0.5], ["O", "8m", 0.2402, 0, 0.2002]], "relaxed_in": "r²SCAN", "starting_structure": "an ordered model of a disordered alloy, made by putting other elements into a structure from the Materials Project or the Crystallography Open Database and relaxing it with the learned potential PET-OMat"}, "ground_state": {"method": "r²SCAN", "program": "dft", "energy_above_hull_meV_per_atom": 43, "magnetic_order": "antiferromagnetic", "kind_of_order_is_decided_in_this_method": false}, "notes_on_the_results": {"notes": ["In r²SCAN the crystal has no gap, so any laser would be in resonance.", "A separate calculation of its harmonic spectrum, by frozen waves, found no imaginary mode at its own wavevectors.", "The remaining notes are on the crystal's structure and ground state.", "The magnetic order is undecided, since the lowest states are too close to rank with confidence.", "The ground state leaves out spin–orbit coupling, which is strong on Ru, and can change or remove the moments, and with them the order and any gap."]}, "run_times": {"this_property": ["r²SCAN finite-difference Γ-point phonons with their ground state (24 atoms, 360 k-points, spin-polarised): 42 min on 16 vCPUs (AMD EPYC)."]}}